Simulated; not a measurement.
{"defect": "a vacancy of O", "passivant": "2 H", "place": "0.4 Å into the amorphous SiO₂ from interface 1, strained Si₀.₅Ge₀.₅(001) under SiO₂", "stack": "SiO₂ on strained Si₀.₅Ge₀.₅(001)", "series": ["the passivants of one O vacancy (at O203, a vacancy of O) in a stack of SiO₂ on strained Si₀.₅Ge₀.₅(001), by the passivant", "2 H at the O vacancy of amorphous SiO₂ in a stack of SiO₂ on strained Si₀.₅Ge₀.₅(001), by its depth at interface 1, strained Si₀.₅Ge₀.₅(001) under SiO₂", "2 H, at the vacancy that O203 leaves in a stack of SiO₂ on Si(001) (model 3), and in stacks of the same bonding, by the channel's share of Ge"], "model": "The clean cell has 208 atoms and is 10.9 × 10.9 Å in the plane. It repeats 18 Å of Si₀.₅Ge₀.₅ and 12 Å of amorphous SiO₂, with no vacuum. In the plane the Si₀.₅Ge₀.₅ has r²SCAN's lattice constant of Si (a = 5.444 Å). The alloy is ordered, but its atoms that bond to the film's anions are all Si, and so are those that bear H. Its band edges are those of a 16-atom cell, which in r²SCAN lay within 0.06 eV (about 10% of the gap) of the mean of six random 64-atom ones. The film is one small, fully bonded network of about 2.2 g/cm³, which stands in for the glass. The channel's atoms with one, two and three bonds to O number 2, 5 and 2 at interface 1, and 2, 5 and 0 at interface 2. The cell has the bonds of a model of SiO₂ on Si(001). That is one of 48 networks that were annealed by switching bonds under a model of springs, with six H atoms on chosen sorts of site. The learned potential PET-MAD relaxed the lowest, and r²SCAN chose among eight for a low energy, a clean gap, a small field in the channel and a usual density. The cell was aged until 47 anneals and pushes with PET-MAD proposed nothing that r²SCAN put 0.01 eV lower. r²SCAN then relaxed its atoms and its period. A real interface has many local structures, and this is only one. The disorder of so small a cell leaves a built-in field of about 0.5 V/nm in the film, in HSE06, which shifts its levels with depth.", "method": "Plane-wave PAW DFT in our DFT code, with waves that fade out about a cutoff of 510 eV and end at 561, the one k-point (¼, ¼, ¼) and 0.01 eV of Gaussian smearing. The meta-GGA r²SCAN and the screened hybrid HSE06 each relaxed all the atoms, at a fixed lattice. The learned potential PET-MAD, which knows no charge, relaxed 46 starts of the bare defect and 54 with the passivant, and proposed their forms. Rough neutral single points, and then the relaxed states' orbitals, suggested which charges could be stable with the Fermi level between about -1.6 and 2.5 eV on HSE06's scale below. No charge past ±4 was tried, nor past ±2 in a cell that differs from the clean one only by an O atom or an added H. r²SCAN relaxed the likeliest forms, and any that were built by rule, with the charge +2, +1 or 0 when bare and +2 or 0 with the passivant. In each charge that the bare defect or the passivated one held, it also relaxed any new form among the lowest two that another learned potential found from those forms and 32 or more distortions. For the bare and the passivated defect that search had two rounds, whose starts and forms are counted together, repeats included. The second had more and other distortions, and handed up to twice as many forms to r²SCAN. HSE06 relaxed the lowest of them, and further starts. Each charge's lowest state was then solved again with a free spin and a search for lower electronic states. A charge counts only if it stays at the defect, and its periodic images are removed by this study's own solution of Komsa and Pasquarello's model for layered dielectrics. The single points are only of the charges that HSE06 holds. So small a cell can't show a shallow level. A layer's band edges are calculated apart, in the same functional on a k-mesh, and lined up by the potential at its inner atoms. They are the bulk material's, and lack a thin layer's confinement, though a monolayer's are those of the lone sheet. A crystal's have r²SCAN's shift from spin–orbit coupling, which nothing else has, and a glass's lie in the tails of its bands. No energy has vibrations or temperature.", "known_errors": "Against 10 measured activation energies of H₂'s reaction with dangling bonds and of the H's loss, with zero-point terms, HSE06 was 0.35 eV off on average (16% of their size). That missed our marks, but beat predicting no change between like cases. The others' mean misses were: HISS 0.36 eV (17%), r²SCAN 0.39 eV (18%). At the Si and Ge of a channel, its barriers counted from H₂ in the gas were on average 0.33 eV too low (21%), and its energies to free an H atom 0.48 eV too high (18%). Some of the measured barriers count from H₂ dissolved in the oxide, which could move that first error by 0.1 eV (6%) either way. Those are all in Si, SiGe, SiC or SiO₂, and no other material's, passivant's or step's energy was checked. r²SCAN's anharmonic X–H stretches were on average 2.6% from 12 measured ones, some of them on free surfaces. That failed our check, as it did no better between like cases than predicting no change. Against 10 measured levels of dangling bonds at Si and SiC under SiO₂, HSE06 was 0.58 eV off on average (28% of the gap). That failed our check, as it did no better between like cases than predicting no change. On Si its +1/0 levels were on average 0.31 eV too low (28%), and its 0/−1 levels 0.13 eV too high (12%). On SiC those of a C adatom over a second-layer C, which may not be the measured centre, were 2.01 eV too high (62%). Against 46 measured levels of main-group defects in bulk crystals, placed in the middle of such stacks' channels, HSE06 gave a value for 43, and was 0.13 eV off on average (7% of the gap). That missed our marks, but beat predicting no change between like cases. Against 24 measured levels of transition metals placed likewise, HSE06 was 0.18 eV off on average (13% of the gap). That passed our check. Against 9 measured levels in insulators, which are less surely assigned, HSE06 gave a value for 7, and was 0.54 eV off on average (8% of the insulator's calculated gap), mostly too low. That missed our marks, but beat predicting no change between like cases. Against 36 measured valence offsets at insulators, HSE06 was 0.73 eV off on average (36% of their size), mostly too low. That missed our marks, but beat predicting no change between like cases. HSE06's isotropic hyperfine couplings were a median of 22% from 9 measured ones. That missed our marks, but beat predicting no change between like cases. This stack's HSE06 barrier for electrons from Si₀.₅Ge₀.₅ into amorphous SiO₂, as a mean over its interfaces, is 0.70 eV (23%) under one laboratory's measurement. A 4×4 k-mesh moved r²SCAN's formation energies of seven defects by up to 0.03 eV (about 1%) in a stack on Si that is 12 Å wide, and a Si vacancy's by 0.18 eV (about 5%) in one of 11 Å. The search for forms had one round unless the method says two, and it can miss a lower one, above all in a glass. After one round, a harder search put some charge over 0.1 eV lower in r²SCAN in 18 of 70 random defects, by 0.55 eV on average (19% of those formation energies) and up to 1.3. After two, a third round did so in 8 of 50 others, by 0.47 eV on average (23% of those formation energies) and up to 1.0. A state with fewer than two unpaired electrons had our DFT code's light search for lower electronic states, and its standard one lowered none of 180 such states. In 139 defects, VASP's r²SCAN levels on the same structures differed by 0.02 eV on average (0.8% of the first layer's HSE06 gap). In 73 cases drawn at random, a wider search from another seed found a passivated form over 0.1 eV lower in r²SCAN for 21, by up to 3.44 eV (74% of its binding energy). In 69 cases, VASP's r²SCAN binding energy on the same structures differed by 0.03 eV on average (0.5%).", "notes": ["The lone interstitial: In HSE06's charge +1 it brings the new bond O180–H209. In HSE06's charge −1 it brings the new bond Si136–H209.", "At a level outside the gap of Si₀.₅Ge₀.₅, one of the two charges would in time give its carrier to those bands. It stays at the defect here, since this thin cell's gap is wider or its own atoms hold it.", "Bare: The defect may have further levels in its own layer's wider gap, since a charge whose orbital lies in the bands of Si₀.₅Ge₀.₅ can't be kept on it here.", "With the passivant: The defect may have further levels in its own layer's wider gap, since a charge whose orbital lies in the bands of Si₀.₅Ge₀.₅ can't be kept on it here.", "Bare: In a separate study of the same states, a cell of twice the area moved HSE06's level +2/+1 by -0.16 eV (22% of the gap) and +1/0 by +0.20 eV (27% of the gap). So the levels aren't converged to better than that."], "conventions": "Edges, levels and orbitals count from each functional's own valence edge of Si₀.₅Ge₀.₅, where that layer comes nearest to the bare defect, though a lone interstitial inside that layer counts from the edge at its own place. A built-in field makes that edge vary with depth, which moves any energy that changes the charge. A binding energy is what it takes to remove the passivant, and a reaction energy is negative where passivation gives energy off. An energy at an edge or at mid-gap has the Fermi level there in Si₀.₅Ge₀.₅, and each defect in its lowest held charge. Atoms keep their numbers in the clean stack, added ones follow those, and z runs across the layers. Each near atom is at its periodic image nearest the defect, so a bond may cross the cell's edge. An IAO charge is an atom's charge in our DFT code's intrinsic atomic orbitals.", "band_edges_eV": {"HSE06": {"Si₀.₅Ge₀.₅": {"valence": 0.0, "conduction": 0.74}, "amorphous SiO₂": {"valence": -4.02, "conduction": 3.46}}, "HISS": {"Si₀.₅Ge₀.₅": {"valence": 0.0, "conduction": 0.98}, "amorphous SiO₂": {"valence": -4.56, "conduction": 3.99}}, "TASK": {"Si₀.₅Ge₀.₅": {"valence": 0.0, "conduction": 0.72}, "amorphous SiO₂": {"valence": -3.83, "conduction": 4.67}}, "r²SCAN": {"Si₀.₅Ge₀.₅": {"valence": 0.0, "conduction": 0.42}, "amorphous SiO₂": {"valence": -3.4, "conduction": 2.96}}, "G₀W₀ from HSE06, in the bulk crystal, on HSE06's scale, with no like correction to the defect's levels": {"known_error": "G₀W₀'s edges aren't shown to be better than the hybrids'. It has no vertex terms or vibrations, its gap of Si is 1.41 eV, or 26% over the 1.12 measured at room temperature, and a start from r²SCAN made seven crystals' gaps 6 to 15% narrower.", "Si₀.₅Ge₀.₅": {"valence": -0.55, "conduction": 0.43}}}, "binding_energy_eV": {"against 2 free H atoms": {"with both in charge +2": {"HSE06": 6.24, "HISS": 6.32, "r²SCAN": 6.43}, "with both in charge 0": {"HSE06": 4.93, "HISS": 5.13, "r²SCAN": 5.16}, "at the valence edge": {"HSE06": 4.93, "HISS": 5.13, "r²SCAN": 5.16}, "at mid-gap": {"HSE06": 4.93, "HISS": 5.13, "r²SCAN": 5.16}, "at the conduction edge": {"HSE06": 4.93, "HISS": 5.13, "r²SCAN": 5.16}}, "against 2 separate atoms of interstitial H, as found at one place 5.4 Å into the amorphous SiO₂": {"at the valence edge, where HSE06 gives that the charge +1": {"HSE06": 3.05, "r²SCAN": 3.73}, "at mid-gap, where HSE06 gives that the charge +1": {"HSE06": 3.79, "r²SCAN": 3.87}, "at the conduction edge, where HSE06 gives that the charge −1": {"HSE06": 3.32, "r²SCAN": 3.45}}}, "reaction_energy_at_mid-gap_eV": {"exchanging atoms with H₂ molecules": {"HSE06": -0.4, "HISS": -0.61, "r²SCAN": -0.49}}, "effect on the gap of Si₀.₅Ge₀.₅": {"bare, it is neutral across the gap; with the passivant, it is neutral across the gap": ["HSE06", "HISS", "TASK", "r²SCAN"]}, "lowest_held_charges_as_the_Fermi_level_rises_through_that_gap": {"bare": {"HSE06": ["0"], "HISS": ["0"], "TASK": ["0"], "r²SCAN": ["0"]}, "passivated": {"HSE06": ["0"], "HISS": ["0"], "TASK": ["0"], "r²SCAN": ["0"]}}, "charge_transition_levels_eV": {"bare": {"+2/0": {"HSE06": -1.56, "HISS": -1.44, "TASK": -1.93, "r²SCAN": -1.74}}, "passivated": {"+2/0": {"HSE06": -0.9, "HISS": -0.85, "TASK": -1.34, "r²SCAN": -1.1}}}, "agreement_of_the_functionals": {"spread_of_the_binding_energy_at_mid-gap": "0.23 eV, or 5% of HSE06's binding energy", "all_give_the_reaction_with_the_elements_one_sign": true}, "bare_at_mid-gap_in_HSE06": [{"charge": "0", "net_spin_moment_mu_B": 0, "atoms": [{"atom": "Si123", "bonds_angstrom": {"O188": 1.623, "O171": 1.633, "O152": 1.645, "Ge95": 2.414}, "bond_angles_degrees": [101.0, 104.7, 106.2, 112.9, 116.1, 116.2], "iao_charge": 1.49, "iao_charge_in_the_clean_stack": 1.83}, {"atom": "Si98", "bonds_angstrom": {"O208": 1.661, "Ge95": 2.295, "Si90": 2.338, "Ge84": 2.414}, "bond_angles_degrees": [100.9, 105.2, 107.0, 112.1, 115.2, 116.0], "iao_charge": 0.58, "iao_charge_in_the_clean_stack": 1.08}, {"atom": "Ge84", "bonds_angstrom": {"Si76": 2.366, "Si92": 2.372, "Si98": 2.414, "Ge79": 2.441}, "bond_angles_degrees": [92.7, 100.0, 102.1, 107.7, 112.8, 140.2], "iao_charge": -0.15, "iao_charge_in_the_clean_stack": -0.05}, {"atom": "Ge95", "bonds_angstrom": {"Si98": 2.295, "Si123": 2.414, "Ge103": 2.449, "Si85": 2.478}, "bond_angles_degrees": [94.0, 97.6, 109.2, 115.7, 120.5, 120.6], "iao_charge": -0.21, "iao_charge_in_the_clean_stack": -0.16}], "distances_across_the_defect_angstrom": {"Si123–Si98": 3.99}, "new_bonds_angstrom": {"Ge84–Si98": 2.41, "Ge95–Si123": 2.41}, "broken_bonds_angstrom": {"Ge84–Ge95": 3.79}, "largest_move_of_a_host_atom_angstrom": {"within 5 Å": 1.4, "beyond": 0.37}, "included_correction_for_periodic_images_eV": 0.0}], "passivated_in_HSE06": [{"charge": "+2", "net_spin_moment_mu_B": 0, "atoms": [{"atom": "H209", "bonds_angstrom": {"Si98": 1.459}, "iao_charge": -0.08}, {"atom": "H210", "bonds_angstrom": {"Si123": 1.45}, "iao_charge": -0.17}, {"atom": "Si123", "bonds_angstrom": {"H210": 1.45, "O188": 1.616, "O152": 1.623, "O171": 1.632}, "bond_angles_degrees": [106.2, 108.3, 109.3, 110.0, 110.5, 112.6], "iao_charge": 1.56, "iao_charge_in_the_clean_stack": 1.83}, {"atom": "Si98", "bonds_angstrom": {"H209": 1.459, "O208": 1.605, "O108": 1.83, "Ge95": 2.516}, "bond_angles_degrees": [97.9, 101.4, 102.1, 111.1, 114.4, 129.0], "iao_charge": 1.05, "iao_charge_in_the_clean_stack": 1.08}, {"atom": "Si90", "bonds_angstrom": {"O108": 1.79, "O107": 1.817, "Si81": 2.331, "Ge82": 2.351}, "bond_angles_degrees": [80.2, 106.2, 110.7, 113.3, 117.8, 122.5], "iao_charge": 0.83, "iao_charge_in_the_clean_stack": 0.49}], "distances_across_the_defect_angstrom": {"Si123–Si98": 4.22}, "new_bonds_angstrom": {"Si90–O107": 1.82, "Si98–O108": 1.83, "Si98–H209": 1.46, "Si123–H210": 1.45}, "broken_bonds_angstrom": {"Si90–Si98": 3.1}, "largest_move_of_a_host_atom_angstrom": {"within 5 Å": 1.05, "beyond": 0.23}, "included_correction_for_periodic_images_eV": 0.07}, {"charge": "0", "net_spin_moment_mu_B": 0, "atoms": [{"atom": "H209", "bonds_angstrom": {"Si123": 1.453}, "iao_charge": -0.18}, {"atom": "H210", "bonds_angstrom": {"Si98": 1.469}, "iao_charge": -0.1}, {"atom": "Si123", "bonds_angstrom": {"H209": 1.453, "O188": 1.623, "O152": 1.623, "O171": 1.624}, "bond_angles_degrees": [107.3, 107.8, 108.0, 110.5, 111.4, 111.7], "iao_charge": 1.55, "iao_charge_in_the_clean_stack": 1.83}, {"atom": "Si98", "bonds_angstrom": {"H210": 1.469, "O208": 1.653, "Si90": 2.294, "Ge95": 2.311}, "bond_angles_degrees": [105.7, 106.4, 106.9, 109.5, 113.5, 114.3], "iao_charge": 0.7, "iao_charge_in_the_clean_stack": 1.08}], "distances_across_the_defect_angstrom": {"Si123–Si98": 4.15}, "new_bonds_angstrom": {"Si98–H210": 1.47, "Si123–H209": 1.45}, "largest_move_of_a_host_atom_angstrom": {"within 5 Å": 0.97, "beyond": 0.13}, "included_correction_for_periodic_images_eV": 0.0, "near_atoms_angstrom": {"O188": [-0.32, -0.19, 1.16], "Si123": [1.18, -0.38, 0.56], "H210": [-1.22, 0.37, -0.85], "O171": [1.08, -1.48, -0.63], "O152": [1.76, 1.04, 0.01], "Si127": [-1.18, -1.11, 2.17], "H209": [2.04, -0.83, 1.64], "Si98": [-1.71, 1.05, -2.05], "O157": [-2.71, -0.66, 2.11], "O158": [-0.56, -0.93, 3.66], "Ge95": [-0.04, 2.13, -3.23], "O208": [-2.84, 2.15, -1.56], "H109": [3.82, 0.5, -0.85], "O193": [1.15, 1.11, 3.65], "O108": [-3.57, -0.86, -1.77], "Si90": [-2.86, -0.52, -3.26], "O169": [1.23, -3.65, 2.42], "O173": [3.52, -2.52, 1.52], "Si122": [2.79, -3.38, 2.68], "O149": [2.92, -2.61, 4.09], "Si138": [5.11, -2.33, 1.22]}}], "hydrogen's_vibrations_in_r²SCAN": {"charge": "0", "stretches_with_only_that_bond's_atoms_moving_per_cm": [{"bond": "Si98–H210", "length_angstrom": 1.47, "with_H": {"harmonic": 2314, "anharmonic_fundamental": 2257}, "with_D": {"harmonic": 1665, "anharmonic_fundamental": 1635}}], "harmonic_modes_of_its_H_with_all_other_atoms_held_per_cm": [640, 752, 838, 874, 2278, 2348], "their_zero_point_energy_eV": {"H": 0.479, "D": 0.339}}, "higher_forms_with_the_passivant": {"charge +2": {"r²SCAN": [{"eV_higher": 0.95, "net_spin_moment_mu_B": 0, "new_bonds_angstrom": {"Si90–O107": 1.83, "Ge95–H209": 1.65, "Si98–O108": 1.97, "Si123–H210": 1.45}, "broken_bonds_angstrom": {"Si90–Si98": 3.37, "Ge95–Si98": 3.42}}, {"eV_higher": 1.12, "net_spin_moment_mu_B": 0, "new_bonds_angstrom": {"Ge84–Si98": 2.41, "Ge95–Si123": 2.41, "O108–H210": 0.98, "O171–H209": 1.01}, "broken_bonds_angstrom": {"Ge84–Ge95": 3.79}}, {"eV_higher": 1.19, "net_spin_moment_mu_B": 0, "new_bonds_angstrom": {"Ge84–Si98": 2.41, "Ge95–Si123": 2.42, "O171–H210": 1.01, "O208–H209": 0.98}, "broken_bonds_angstrom": {"Ge84–Ge95": 3.84}}, {"eV_higher": 1.25, "net_spin_moment_mu_B": 0, "new_bonds_angstrom": {"Ge84–Si98": 2.41, "Ge95–Si123": 2.4, "O108–H209": 0.98, "O152–H210": 0.99}, "broken_bonds_angstrom": {"Ge84–Ge95": 3.79}}, {"eV_higher": 1.71, "net_spin_moment_mu_B": 0, "new_bonds_angstrom": {"Ge84–Si98": 2.4, "Ge95–Si123": 2.39, "O188–H209": 0.97, "O208–H210": 0.98}, "broken_bonds_angstrom": {"Ge84–Ge95": 3.8}}]}, "charge 0": {"r²SCAN": [{"eV_higher": 0.32, "net_spin_moment_mu_B": 0, "new_bonds_angstrom": {"Si98–H209": 1.47, "Si123–H210": 1.46}}, {"eV_higher": 1.19, "net_spin_moment_mu_B": 0, "new_bonds_angstrom": {"Si98–Si99": 2.42, "Si123–H210": 1.45, "O208–H209": 0.97}, "broken_bonds_angstrom": {"Si99–O208": 3.17}}]}}, "run_times": ["r²SCAN relaxation in our DFT code, 39 runs (207 to 209 atoms): 57 to 591 s each on 16 vCPUs (AMD EPYC, AMD EPYC 9755, Intel Xeon, Intel Xeon 6975P-C).", "search of the defect's forms with the learned potential PET-MAD, 6 runs (207 to 209 atoms): 138 to 589 s each on 16 vCPUs (AMD EPYC, Intel Xeon).", "r²SCAN single point with a search for lower states in our DFT code, 7 runs (207 to 209 atoms): 100 to 579 s each on 16 vCPUs (AMD EPYC, AMD EPYC 9755, Intel Xeon 6975P-C, Intel Xeon Platinum 8259CL).", "r²SCAN rough single points on the proposed forms in our DFT code, 17 runs (207 to 209 atoms): 32 to 610 s each on 16 vCPUs (AMD EPYC, AMD EPYC 9755, Intel Xeon, Intel Xeon 6975P-C).", "relaxations with a learned potential, and not DFT, 17 runs (207 to 209 atoms): 4 to 10 s each on one shared H100.", "r²SCAN relaxation in our DFT code, 19 runs (207 to 209 atoms): 11 to 30 s each on one H100.", "r²SCAN single point with a search for lower states in our DFT code, 3 runs (207 to 209 atoms): 11 s each on one H100.", "HSE06 relaxation in our DFT code, 5 runs (208 to 209 atoms): 261 to 2,165 s each on 16 vCPUs (AMD EPYC, AMD EPYC 9755, Intel Xeon).", "HSE06 single point with a search for lower states in our DFT code (208 atoms): 31 s on one H200.", "HSE06 relaxation in our DFT code, 8 runs (207 to 209 atoms): 14 to 45 s each on one H100.", "HSE06 single point with a search for lower states in our DFT code, 5 runs (207 to 209 atoms): 34 to 46 s each on one H100.", "HISS single point with a search for lower states in our DFT code, 6 runs (207 to 209 atoms): 49 to 64 s each on one H100.", "TASK single point with a search for lower states in our DFT code, 5 runs (207 to 209 atoms): 12 to 20 s each on one H100.", "TASK single point with a search for lower states in our DFT code (208 atoms): 99 s on 16 vCPUs (AMD EPYC).", "r²SCAN displacements of hydrogen in our DFT code (209 atoms): 781 s on 16 vCPUs (AMD EPYC 9755).", "HSE06 single point with a search for lower states in our DFT code, 3 runs (209 atoms): 479 to 633 s each on 32 vCPUs (AMD EPYC)."]}